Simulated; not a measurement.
{"formula": "Sc6IrP2", "space_group": "P-62m", "property": "magnetic ordering temperature, exchange couplings and magnons", "method": {"name": "r²SCAN linear response, with a classical Monte Carlo", "program": "The DFT code and UppASD 6.0.2"}, "notes": ["The spins are turned slightly, with all the electrons free to relax, and the energy is mapped on E = −Σ J e·e over pairs of unit vectors, so a positive J favours parallel spins.", "The Curie–Weiss temperature is much rougher than an ordering temperature, and can have the wrong sign where couplings compete.", "A coupling's neighbours are the number of such pairs that an atom of its first site has, on average.", "An element's sites are numbered as they come in the structure.", "The values leave out spin–orbit coupling.", "The remaining notes are on the crystal's structure and ground state.", "r²SCAN can give a metal moments that are too large, or that the real one lacks, and can choose the wrong order."], "caution": "Some of these results are doubtful; see the notes after them.", "structure": {"cell": {"a": 7.227, "c": 3.856}, "sites": [["Sc", "3f", 0.4101, 0, 0], ["Sc", "3g", 0.7458, 0, 0.5], ["Ir", "1a", 0, 0, 0], ["P", "2d", "1/3", "2/3", 0.5]], "relaxed_in": "r²SCAN", "starting_structure": "a calculated one from the Alexandria database"}, "values": {"curie_temperature_K": 256, "mean_field_temperature_K": 403, "curie_weiss_temperature_K": 386, "model_keeps_the_order": true, "magnon_bandwidth_meV": 607, "spin_wave_stiffness_meV_Å2": 372, "exchange_stiffness_pJ_per_m": 3.1, "mean_spins_with_what_they_induce_μB": {"Sc1": 0.77, "Sc2": 0.43}, "chief_couplings": [{"pair": "Sc1–Sc2", "distance_Å": 3.1, "neighbours": 2, "J_meV": 12.8}, {"pair": "Sc1–Sc2", "distance_Å": 3.23, "neighbours": 4, "J_meV": 15.2}, {"pair": "Sc2–Sc2", "distance_Å": 3.18, "neighbours": 2, "J_meV": 0.28}, {"pair": "Sc2–Sc2", "distance_Å": 3.86, "neighbours": 2, "J_meV": -3.5}, {"pair": "Sc2–Sc2", "distance_Å": 5.0, "neighbours": 4, "J_meV": 3.7}, {"pair": "Sc1–Sc1", "distance_Å": 3.78, "neighbours": 4, "J_meV": 5.4}, {"pair": "Sc1–Sc1", "distance_Å": 3.86, "neighbours": 2, "J_meV": 17.4}, {"pair": "Sc1–Sc1", "distance_Å": 5.13, "neighbours": 2, "J_meV": -13.2}, {"pair": "Sc1–Sc1", "distance_Å": 7.71, "neighbours": 2, "J_meV": -5.5}]}, "ground_state": {"method": "r²SCAN", "program": "dft", "energy_above_hull_meV_per_atom": 72, "magnetic_order": "ferromagnetic"}, "notes_on_the_results": {"notes": ["In this calculation it is a metal. The moments on Ir (0.12 μB) and P (0.13 μB) count as induced, and not as spins. Induced moments are by Hirshfeld's partitioning.", "All of one atom's couplings add up to: Sc1 +120, Sc2 +84.7 meV. The model fades them out between 12 and 24 Å, and each sum is of the faded ones, though the chief couplings are given whole.", "In the model this order is stable against every small turn, so no spiral, canting or other order lies lower.", "Moments this small change their size as they turn, which the model leaves out, so the temperatures may be wrong by a factor of two or more. Couplings that oppose this order cancel 41% of those that favour it. The Monte Carlo's figure is sensitive to errors in that share.", "The magnons are from linear spin-wave theory without anisotropy. Their stiffness is the geometric mean of three principal values that run from 330 to 490 meV Å². The higher magnons would be broadened by the electrons' spin flips. The model holds these small moments at a fixed size, so its magnons may be far off.", "The response is on a k-mesh of 637 points, with a smearing of 0.1 eV.", "A metal's distant couplings converge slowly. In our test on 142 metals of up to 16 atoms, by the force theorem, a k-mesh 1.5 times as fine, with the couplings faded out by 36 Å, changed the mean-field temperature by a median 1%. It changed those stiffnesses and magnon speeds that we would give as values by a median 3%, and one in ten by over 14%, and it reversed the order's stability against small turns in 9 of the metals."]}, "run_times": {"this_property": ["r²SCAN single point (9 atoms, 112 k-points, spin-polarised, light settings): 20 s on 4 vCPUs (Intel Xeon).", "r²SCAN single point with exchange couplings (9 atoms, 637 k-points, spin-polarised): 24 min on 16 vCPUs (Intel Xeon).", "UppASD, classical Heisenberg Monte Carlo temperature scan with the model's ground state and spin waves (6 spins and 5,922 couplings per cell, supercells of some thousands of spins): 5.1 min on 4 vCPUs (AMD EPYC).", "Together these used 6.8 vCPU-hours."]}}